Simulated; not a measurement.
{"formula": "Cs2LiMnBr5", "space_group": "Cmc2_1", "property": "magnetic ground state among collinear orders", "method": {"name": "r²SCAN+U+rVV10 (U = 1.7 eV on Mn)", "program": "dft", "known_error": "On oxides and halides with a U in our tests, it told rightly whether a magnet has a net moment or is an antiferromagnet in 158 of 184, missed measured ordered moments by 0.3 μB on average, and gave an order to 10 of 11 that really have none. Its competing phases and elements may have used any of our builds. Put on one zero, their energies agreed within 0.13 meV per atom in nine of ten, but about one magnetic run in fifty ended in another state."}, "notes": ["The moments are spins alone, and a site's is that within a sphere whose radius is about 0.4 of its atom's shortest bond.", "In our tests on five chlorides and bromides, the gap in r²SCAN with a U was up to 1.5 eV too narrow."], "caution": "Some of these results are doubtful; see the notes after them.", "values": {"magnetic_order": "antiferromagnetic", "kind_of_order_is_decided_in_this_method": true, "net_moment_μB_per_formula_unit": 0.0, "site_moments_μB": {"Mn": [4.52, -4.52]}, "list_of_orders": [{"order": "the ground state's order (spins opposed in all of the Mn–Mn pairs at 4.26 Å, half at 7.56 Å and half at 10.44 Å)", "energy_meV_per_magnetic_atom": -1.5}, {"order": "spins opposed in none of the Mn–Mn pairs at 4.26 Å, all at 7.56 Å and all at 10.44 Å", "energy_meV_per_magnetic_atom": -0.1}, {"order": "spins opposed in none of the Mn–Mn pairs at 4.26 Å, all at 7.56 Å and none at 10.44 Å", "energy_meV_per_magnetic_atom": -0.1}, {"order": "spins opposed in none of the Mn–Mn pairs at 4.26 Å, half at 7.56 Å and all at 10.44 Å", "energy_meV_per_magnetic_atom": 0.0}, {"order": "parallel spins", "energy_meV_per_magnetic_atom": 0}]}, "structure": {"cell": {"a": 4.26, "b": 20.434, "c": 14.117}, "sites": [["Cs", "4a", 0, 0.1116, 0], ["Cs", "4a", 0, 0.1311, 0.3846], ["Li", "4a", 0, 0.4275, 0.241], ["Mn", "4a", 0, 0.2087, 0.6708], ["Br", "4a", 0, 0.078, 0.6448], ["Br", "4a", 0, 0.2835, 0.0463], ["Br", "4a", 0, 0.3075, 0.3036], ["Br", "4a", 0, 0.3343, 0.6899], ["Br", "4a", 0, 0.4963, 0.3807]], "relaxed_in": "r²SCAN+U+rVV10 (U = 1.7 eV on Mn)", "starting_structure": "a calculated one from the Alexandria database"}, "ground_state": {"method": "r²SCAN+U+rVV10", "program": "dft", "energy_above_hull_meV_per_atom": 50}, "notes_on_the_results": {"notes": ["By their coarse meshes of k-points, the list's energies can be several meV off.", "Spins are opposed in all of the Mn–Mn pairs at 4.26 Å. The spins form (110) layers 1.7 to 2.4 Å apart, two up and two down.", "This is the lowest state found from seven collinear starts. The list's distances and energies, per Mn, are from rougher runs with fewer k-points, on the structure relaxed from parallel spins. With the full k-points, and relaxed only where that promised a gain, this state lies 1.5 meV per Mn below parallel spins. Relaxing this order promised next to no gain, so its structure is the one to which the parallel start relaxed. The list leaves out further states, from 0.0 up."]}}